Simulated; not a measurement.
{"formula": "CsMn(CN)3", "space_group": "Fm-3m", "property": "orbital make-up of the electronic states", "method": {"name": "r²SCAN, with Löwdin's projections of the states", "program": "our DFT code", "known_error": "In our tests on 61 crystals, our DFT code and VASP agreed within 0.05 eV on a centre and 1 point on a share nine times in ten, but another choice of orbitals often changes a share by 10 to 60% of itself, and typically moves a centre by 0.1 eV, or by 0.3 for an early metal's d and 0.7 for a metal's p."}, "notes": ["Our DFT code projects the states on free atoms' orbitals, made orthogonal by Löwdin's method, and our own script averages over energy, so counts and shares are approximate.", "A shell's centre is the mean energy of the middle 80% of its filled states, over all its element's atoms, and its marks are the means around their 10% and 90% points. Its count includes its share of the bonds, so a formally empty shell has one too.", "What a shell has below the lowest energy that is counted, as in the 2s bands of N, O and F, is left out, so its count can be short.", "Energies are from the Fermi level, and states are counted down to −12 eV, or −17 for Cs 5p. A shell may have gaps between its marks, so its centre is a mean and needn't be a level. Weight in a distant band can pull a mark far out, and the centre too.", "Densities of states are of both spins, and are converged to about 5%, except beside narrow peaks and in dips. Those at the Fermi level are averaged over about 0.1 eV, so beside a steep edge they take in its tail.", "The empty d shell of Cs isn't projected on, though those of Ca, Sr and Ba are. So the other atoms' figures take in part of that weight, and can read up to about a fifth higher than they would beside one of those three.", "The rest of the states lies in shells that aren't named, such as most elements' outer s, or in no orbital, as between the atoms. Most metals' empty p shells aren't projected on, so their neighbours' counts and shares take in part of that weight.", "These states are calculated without spin–orbit coupling, which would split Cs 5p.", "The remaining notes are on the crystal's structure and ground state.", "Without a U, r²SCAN can turn an insulating salt or complex with moments into a metal.", "r²SCAN can give a metal moments that are too large, or that the real one lacks, and can choose the wrong order."], "caution": "The crystal's structure or ground state is in some doubt; see the notes after the results.", "structure": {"cell": {"a": 10.053}, "sites": [["Cs", "8c", 0.25, 0.25, 0.25], ["Mn", "4a", 0, 0, 0], ["Mn", "4b", 0.5, 0.5, 0.5], ["C", "24e", 0.1902, 0, 0], ["N", "24e", 0.3071, 0, 0]], "relaxed_in": "r²SCAN", "starting_structure": "a measured one from the Crystallography Open Database"}, "values": {"filled_shells": {"Cs 5p": {"electrons_per_atom": 6.0, "centre_eV": -9.15, "lower_mark_eV": -9.3, "upper_mark_eV": -8.3}, "Mn 3d": {"electrons_per_atom": 5.6, "centre_eV": -2.83, "lower_mark_eV": -7.0, "upper_mark_eV": -0.5}, "C 2p": {"electrons_per_atom": 2.5, "centre_eV": -5.32, "lower_mark_eV": -7.8, "upper_mark_eV": -3.4}, "N 2p": {"electrons_per_atom": 3.8, "centre_eV": -5.74, "lower_mark_eV": -8.9, "upper_mark_eV": -3.2}}, "states_at_the_fermi_level_per_eV_per_atom": 0.2, "mean_states_per_eV_per_atom_in_ranges_from_the_fermi_level": {"−1.5 to 0 eV": 0.28, "−0.3 to 0 eV": 0.21, "0 to 0.3 eV": 0.14, "0 to 1.5 eV": 0.083}, "shares_at_the_fermi_level_percent": {"Mn 3d": 81, "C 2p": 12, "N 2p": 6, "the rest": 1}, "states_at_the_fermi_level_per_eV_per_atom_of_its_element": {"Mn 3d": 1.27, "C 2p": 0.063, "N 2p": 0.031}}, "ground_state": {"method": "r²SCAN", "program": "our DFT code", "energy_above_hull_meV_per_atom": 95, "magnetic_order": "ferromagnetic"}, "notes_on_the_results": {"notes": ["Within 1.5 eV of the Fermi level the density of states, per eV and atom and averaged over about 0.1 eV, is highest (0.76) at −1.20 eV. It stays above half of that from −1.38 to −1.02 eV. Within 1.5 eV of the Fermi level it is lowest (0.000) at +1.35 eV.", "The remaining notes are on the crystal's structure and ground state.", "Its volume ends 15% smaller than in the measured structure from which it began, which is beyond the usual error.", "An atom of Mn has a shortest bond of 1.94 Å, against 2.19 in the starting structure. So it may have ended in a lower spin state than the real crystal's, and then the structure, moments and gap aren't the real one's."]}, "run_times": {"this_property": ["Our DFT code, r²SCAN single point with density of states (16 atoms, 7×7×7 k-mesh, 13×13×13 k-mesh for the density of states, spin-polarised): 2.3 min on 16 vCPUs (Intel Xeon)."]}}